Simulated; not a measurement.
{"material": "LiBi", "structure_type": "space group P4/mmm", "space_group": "P4/mmm (123)", "method": "Plane-wave PAW DFT, on a perfect, fully ordered crystal. r²SCAN, PBEsol and RPBE each relaxed it at 0 K within its space group, and searched its primitive cell for a lower electronic or magnetic state. Each keeps its own lattice. The main method is r²SCAN, whose lattice and moments any further method takes, with no such search. Spin–orbit coupling is left out unless it's named. Each film or square line is a flawless single crystal at 295 K, with the bulk's bands, and with walls that are assumed to scatter every electron diffusely. Grain boundaries, liners, surface states and confinement are left out, so the narrowest widths only show that model's limit. It's solved in the relaxation-time approximation, in which each state takes the transport time of the nearest patch of the Fermi surface in the bulk's full Boltzmann solution for scattering by phonons. A mean is over 192 evenly spread orientations, as for long grains in series.", "lab_check": "This model passed its lab check on elemental metals' films. With diffuse faces the main method differed from 16 measured rises in resistivity of thin single-crystal films, of 6 elemental metals and nearly all from one laboratory, by 39% on average (12 too low), where our limit for passing is 50%, and gave about half of the one magnet's. It differed from 12 less certain values by a factor of 1.5 on average. An earlier study of this model missed a stricter limit on more films. Lines are unchecked. No compound has a firm check.", "conventional_cell_by_method": {"r²SCAN": {"a_A": 3.3302, "c_A": 4.3097}, "PBEsol": {"a_A": 3.3189, "c_A": 4.1925}, "RPBE": {"a_A": 3.3991, "c_A": 4.2962}}, "primitive_cell_in_r²SCAN": {"vectors_A": [[3.3302, 0.0, 0.0], [0.0, 3.3302, 0.0], [0.0, 0.0, 4.3097]], "fractional_sites": [["Li", 0.0, 0.0, 0.0], ["Bi", 0.5, 0.5, 0.5]]}, "largest_difference_from_a_fuller_solution_on_the_Cartesian_axes_at_5_to_20_nm_percent": {"r²SCAN": 8.0, "PBEsol": 9.7, "RPBE": 8.5, "r²SCAN with spin–orbit coupling": 4.9}, "widths_nm": [2, 3, 4, 5, 7, 10, 15, 20, 30, 50], "mean_resistivity_uohm_cm": {"r²SCAN": {"bulk": 14.0, "film": [43.5, 34.1, 29.2, 26.1, 22.6, 19.9, 17.8, 16.7, 15.7, 15.0], "line": [74.0, 53.9, 43.8, 37.7, 30.7, 25.4, 21.3, 19.4, 17.4, 16.0]}, "PBEsol": {"bulk": 10.8, "film": [38.3, 29.6, 25.1, 22.3, 19.0, 16.4, 14.4, 13.5, 12.5, 11.8], "line": [66.9, 48.2, 38.8, 33.1, 26.6, 21.6, 17.8, 15.9, 14.1, 12.7]}, "RPBE": {"bulk": 14.2, "film": [43.7, 34.3, 29.4, 26.3, 22.8, 20.0, 17.9, 16.9, 15.9, 15.2], "line": [73.7, 53.8, 43.7, 37.7, 30.7, 25.5, 21.5, 19.5, 17.6, 16.2]}, "r²SCAN with spin–orbit coupling": {"bulk": 22.9, "film": [60.9, 48.7, 42.3, 38.4, 33.8, 30.3, 27.6, 26.3, 25.1, 24.1], "line": [99.1, 73.6, 60.7, 52.9, 44.0, 37.3, 32.2, 29.7, 27.2, 25.4]}}, "least_and_most_of_the_orientations_tried_in_r²SCAN_uohm_cm": {"film": {"5 nm": [11.9, 38.1], "10 nm": [10.9, 29.7], "20 nm": [10.4, 25.7]}, "line": {"5 nm": [16.0, 51.6], "10 nm": [12.9, 36.4], "20 nm": [11.4, 28.9]}}, "by_top_face_in_r²SCAN_uohm_cm": {"(001), with the current along [100]": {"film": {"5 nm": 11.9, "10 nm": 10.9, "20 nm": 10.4}, "line": {"5 nm": 16.0, "10 nm": 12.9, "20 nm": 11.4}}, "(001), with the current at right angles to [100]": {"film": {"5 nm": 11.9, "10 nm": 10.9, "20 nm": 10.4}, "line": {"5 nm": 16.0, "10 nm": 12.9, "20 nm": 11.4}}, "(100), with the current along [010]": {"film": {"5 nm": 14.2, "10 nm": 11.9, "20 nm": 10.8}, "line": {"5 nm": 16.0, "10 nm": 12.9, "20 nm": 11.4}}, "(100), with the current at right angles to [010]": {"film": {"5 nm": 38.1, "10 nm": 29.7, "20 nm": 25.7}, "line": {"5 nm": 51.6, "10 nm": 36.4, "20 nm": 28.9}}, "(110), with the current along [001]": {"film": {"5 nm": 34.3, "10 nm": 28.4, "20 nm": 25.2}, "line": {"5 nm": 50.7, "10 nm": 35.7, "20 nm": 28.4}}, "(110), with the current at right angles to [001]": {"film": {"5 nm": 24.8, "10 nm": 17.1, "20 nm": 13.1}, "line": {"5 nm": 29.2, "10 nm": 18.8, "20 nm": 13.8}}, "(101), with the current along [010]": {"film": {"5 nm": 13.5, "10 nm": 11.6, "20 nm": 10.7}, "line": {"5 nm": 16.1, "10 nm": 13.0, "20 nm": 11.4}}, "(101), with the current at right angles to [010]": {"film": {"5 nm": 35.1, "10 nm": 26.4, "20 nm": 21.8}, "line": {"5 nm": 47.5, "10 nm": 32.0, "20 nm": 24.3}}, "(111), with the current along [1-10]": {"film": {"5 nm": 24.5, "10 nm": 16.6, "20 nm": 12.8}, "line": {"5 nm": 30.4, "10 nm": 19.5, "20 nm": 14.3}}, "(111), with the current at right angles to [1-10]": {"film": {"5 nm": 35.7, "10 nm": 27.5, "20 nm": 23.2}, "line": {"5 nm": 46.1, "10 nm": 32.9, "20 nm": 26.0}}}, "mean_resistivity_of_a_10_nm_line": {"range_across_methods_as_percent_of_their_mean": 57.0, "over_copper's_in_the_same_functional": {"r²SCAN": 3.13, "PBEsol": 2.7, "RPBE": 2.94, "r²SCAN with spin–orbit coupling": 4.59}}, "mean_resistivity_of_a_5_nm_line": {"range_across_methods_as_percent_of_their_mean": 49.0, "over_copper's_in_the_same_functional": {"r²SCAN": 2.6, "PBEsol": 2.31, "RPBE": 2.44, "r²SCAN with spin–orbit coupling": 3.65}}, "run_times": ["r²SCAN relaxation of the crystal, with a search for lower electronic states, in the DFT code (2 atoms): 88 s on 32 vCPUs (Intel Xeon).", "PBEsol relaxation of the crystal, with a search for lower electronic states, in the DFT code (2 atoms): 32 s on 32 vCPUs (AMD EPYC 9755).", "RPBE relaxation of the crystal, with a search for lower electronic states, in the DFT code (2 atoms): 32 s on 32 vCPUs (AMD EPYC 9755).", "r²SCAN phonons and phonon-limited resistivity, in the DFT code (2 atoms): 434 s on 32 vCPUs (Intel Xeon).", "PBEsol phonons and phonon-limited resistivity, in the DFT code (2 atoms): 199 s on 32 vCPUs (AMD EPYC 9755).", "RPBE phonons and phonon-limited resistivity, in the DFT code (2 atoms): 238 s on 32 vCPUs (Intel Xeon).", "r²SCAN with spin–orbit coupling phonons and phonon-limited resistivity, in the DFT code (2 atoms): 406 s on 32 vCPUs (AMD EPYC)."]}